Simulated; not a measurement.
{"formula": "Ba3Hf2O7", "space_group": "I4/mmm", "property": "point defect", "of": {"defect": "Hf on Ba's site", "site": ["Ba", "4e", 0, 0, 0.1861]}, "method": {"name": "DD-RSH-CAM supercell at one k-point, with the atoms held where r²SCAN left them after a search in PBEsol, and corrected for its size", "program": "VASP 6.6.1, with our DFT code for the band gap and the permittivities, and pydefect 0.10.1 for the correction"}, "notes": ["Only the nearest neighbours are listed, so longer bonds may be left out.", "The remaining notes are on the crystal's structure and ground state.", "The gap in r²SCAN is typically 20 to 30% too narrow, by our tests."], "caution": "Some of these results are doubtful; see the notes after them.", "values": {"host_band_gap_eV": 6.41, "stable_charges": [2, 1, 0], "further_charges_may_be_stable": true, "transition_levels": [{"charges": "+2/+1", "above_valence_band_eV": 5.16, "below_conduction_band_eV": 1.25}, {"charges": "+1/0", "above_valence_band_eV": 5.29, "below_conduction_band_eV": 1.12}]}, "structure": {"cell": {"a": 4.174, "c": 21.815}, "sites": [["Ba", "2a", 0, 0, 0], ["Ba", "4e", 0, 0, 0.1861], ["Hf", "4e", 0, 0, 0.4032], ["O", "2b", 0, 0, 0.5], ["O", "4e", 0, 0, 0.3078], ["O", "8g", 0, 0.5, 0.0958]], "relaxed_in": "r²SCAN", "starting_structure": "a calculated one from the Materials Project"}, "ground_state": {"method": "r²SCAN", "program": "our DFT code", "energy_above_hull_meV_per_atom": 0, "magnetic_order": "none"}, "notes_on_the_results": {"notes": ["Charges from +3 to 0 were calculated, in a supercell of 108 atoms whose images lie 12.5 Å apart. There, at one mean-value k-point, away from Γ, VASP relaxed 17 defect structures with PBEsol, and then, with r²SCAN, the best at each charge that the defect held. A relaxation stops, often at its first step in the second functional, once it is predicted to gain under 4 meV more in the first or 8 meV in the second, and that gain is counted. One that runs out of steps may have up to 50 meV left. The size correction (after Kumagai and Oba) uses a static permittivity of 22 to 34 by axis. Of two sites it is on the one that is lowest at a charge of +2, by 0.84 eV in PBEsol. Its other charges were started only there, and on another site its levels may differ.", "VASP then ran DD-RSH-CAM on three of the defect's structures and on the perfect cell, with the atoms held. Those are the states that were stable in r²SCAN or might become so, with any other spin that lay lowest in PBEsol but that neither of the two could hold, and the hybrid hasn't tested any other charge. The valence-band top is the perfect cell's highest level, moved by r²SCAN's step from its k-point to the true top, and the gap of 6.4 eV is DD-RSH-CAM's by our DFT code. These values leave out spin–orbit coupling, which narrows the ground state's gap by 0.04 eV. DD-RSH-CAM's share of exact exchange falls from 100% at short range to 24% at long range, which is the inverse of the crystal's electronic permittivity, and is half way between at 0.3 Å. Where a band edge is made of d levels whose shell isn't full, DD-RSH-CAM's gap can be far too wide: by 1 to 3 eV in the monoxides from MnO to NiO (Liu et al., 2020, J. Phys.: Condens. Matter 32, 015502). In our tests it is 0.7 eV too wide in TiO₂, whose shell is empty, and in LiCoO₂, whose cobalt has no moment, it is 6.5 eV where HSE06 gives 4.2.", "As the Fermi level rises through the gap, the defect's charge goes from +2 to +1, then 0. (+2/+1) lies 5.16 eV above the valence-band top and 1.25 eV below the conduction-band bottom. (+1/0) lies 5.29 eV above the valence-band top and 1.12 eV below the conduction-band bottom. No negative state was found to be stable in the gap.", "Counting from the valence-band top, the study from r²SCAN's energies, in HSE06's gap of 5.2 eV, has (+2/+1) at 4.36 eV; (+1/0) at 4.47 eV. That puts (+2/+1) 0.83 eV and (+1/0) 0.72 eV below HSE06's conduction-band bottom.", "At a charge of +2, it has 6 O at 1.95 to 2.43 Å, where Ba had 9 O at 2.66 to 2.95 Å (of which 3 O are now 3.44 to 3.73 Å away), and lies 0.7 Å off the site, and one O atom has moved 1.0 Å towards the defect's site. At a charge of +1, with one unpaired electron and 77% of the atoms' spin on one Hf, it has 4 O at 1.99 to 2.27 Å, where Ba had 9 O at 2.66 to 2.95 Å (of which 5 O are now 3.32 to 3.83 Å away), and lies 0.9 Å off the site. At a charge of 0, it has 4 O at 2.03 to 2.33 Å, where Ba had 9 O at 2.66 to 2.95 Å (of which 5 O are now 3.52 to 4.02 Å away), and lies 1.1 Å off the site.", "At a charge of +2, DD-RSH-CAM leaves a force of 0.9 eV/Å, net of any in the perfect cell, on an atom, so that state might gain up to some tenths of an eV by relaxing.", "Where Hf has a partly filled d or f shell, its levels are less sure, since its structures and spins come from semilocal functionals, and a hybrid too can misplace such a shell. No run was made at a negative charge, since the search stops where PBEsol shows no level of the defect's own for more electrons, so such a state isn't ruled out.", "The charge +1 is stable by only 0.06 eV, which is within this method's error, so it may not be stable at all."], "on_the_method": {"known_error": "This sort of defect wasn't checked systematically, but donors' levels deeper than 0.1 eV were 0.4 eV from measured ones on average, and anion vacancies' 0.2 eV."}}, "run_times": {"this_property": ["Our DFT code, r²SCAN DFPT permittivity and Born charges with their ground state (12 atoms, 64 k-points, further k-points of its own for the field's response): 9 s on 16 vCPUs (AMD EPYC).", "Our DFT code, RPA@r²SCAN dielectric matrix at one q-point with its ground state (12 atoms, 9 k-points, 793 empty bands, 150 eV screening cutoff): 16 s on 16 vCPUs (AMD EPYC).", "Our DFT code, DD-RSH-CAM single point (12 atoms, 25 k-points): 14 s on 16 vCPUs (AMD EPYC).", "Our DFT code, DD-RSH-CAM's screened stand-in single point with band energies (12 atoms, 25 k-points, bands at 5 k-points): 32 s on 16 vCPUs (AMD EPYC).", "Our DFT code, r²SCAN single point (12 atoms, 64 k-points): 14 s on 4 vCPUs (AMD EPYC 7R43).", "Our DFT code, HSE06 single point with band energies (12 atoms, 25 k-points, bands at 5 k-points): 24 s on 16 vCPUs (AMD EPYC).", "Our DFT code, r²SCAN single point with band energies (12 atoms, 147 k-points, bands at 4 k-points): 14 s on 4 vCPUs (Intel Xeon Platinum 8488C).", "Our DFT code, r²SCAN DFPT Γ-point phonons, permittivity and Born charges with their ground state (12 atoms, 64 k-points, further k-points of its own for the field's response): 27 s on 16 vCPUs (Intel Xeon).", "pydefect, finite-size charge corrections, 15 runs: 2 to 4 s each on 4 vCPUs, summing to 40 s.", "Its runs, timed or not, include those on the perfect crystal, and the semilocal search for the defect's structures."]}}